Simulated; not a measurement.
{"formula": "Sc2Ge2O7", "space_group": "C2/m", "property": "point defect", "of": {"defect": "interstitial H"}, "method": {"name": "HSE06 supercell at one k-point, with the atoms held where r²SCAN left them after a search in PBEsol, and corrected for its size", "program": "VASP 6.6.1, with our DFT code for the band gap and the permittivities, and pydefect 0.10.1 for the correction", "known_error": "Hydrogen's levels were 0.09 eV from measured ones on average in eight semiconductors, though in wide gaps it came out deep where a shallow state is also seen."}, "notes": ["Charges from +1 to −1 were calculated, in a supercell of 66 atoms whose images lie 9.8 Å apart. There, at one mean-value k-point, away from Γ, VASP relaxed eleven defect structures with PBEsol, and then, with r²SCAN, the best at each charge that the defect held. A relaxation stops, often at its first step in the second functional, once it is predicted to gain under 4 meV more in the first or 8 meV in the second, and that gain is counted. One that runs out of steps may have up to 50 meV left. The size correction (after Kumagai and Oba) uses a static permittivity of 12 to 43 by axis.", "Only its likeliest places were calculated, so a lower one may have been missed. Only the nearest neighbours are listed, so longer bonds may be left out.", "The remaining notes are on the crystal's structure and ground state.", "The gap in r²SCAN is typically 20 to 30% too narrow, by our tests."], "caution": "Some of these results are doubtful; see the notes after them.", "values": {"host_band_gap_eV": 6.33, "stable_charges": [1, -1], "transition_levels": [{"charges": "+1/-1", "above_valence_band_eV": 4.47, "below_conduction_band_eV": 1.87}]}, "structure": {"cell": {"a": 6.569, "b": 8.696, "c": 4.921, "beta": 102.68}, "sites": [["Sc", "4g", 0, 0.3093, 0], ["Ge", "4i", 0.2369, 0, 0.4039], ["O", "2c", 0, 0, 0.5], ["O", "4i", 0.4128, 0, 0.7296], ["O", "8j", 0.2382, 0.1669, 0.2046]], "relaxed_in": "r²SCAN", "starting_structure": "a calculated one from the Open Quantum Materials Database"}, "ground_state": {"method": "r²SCAN", "program": "our DFT code", "energy_above_hull_meV_per_atom": 11, "magnetic_order": "none"}, "notes_on_the_results": {"notes": ["The perfect crystal gains by a distortion that a defect or a carrier set off in another calculation, so it is probably unstable at 0 K, and these numbers are for the undistorted form.", "VASP then ran HSE06 on four of the defect's structures and on the perfect cell, with the atoms held. Those are the states that were stable in r²SCAN or might become so, and the hybrid hasn't tested any other charge. The valence-band top is the perfect cell's highest level, moved by r²SCAN's step from its k-point to the true top, and the gap of 6.3 eV is HSE06's by our DFT code.", "As the Fermi level rises through the gap, the defect's charge goes from +1 to −1. (+1/−1) lies 4.47 eV above the valence-band top and 1.87 eV below the conduction-band bottom. It takes more than one electron at once (negative U), and there the charge 0 lies 1.28 eV higher.", "Counting from the valence-band top, the study from r²SCAN's energies, in the same gap, has (+1/−1) at 4.26 eV.", "At a charge of +1, it has 1 O at 0.99 Å. At a charge of −1, it has 1 Ge at 1.58 Å, and one O atom has moved 1.2 Å away from it.", "At a charge of −1 at least one starting structure didn't settle, or rearranged the whole cell, and is left out.", "HSE06 often makes so wide a gap too narrow, by a few tenths of an eV or, in the widest, by over 2 eV, so levels may lie further from one edge or both than is given, and one just inside the true gap may be missed.", "The remaining notes are on the crystal's structure and ground state.", "The crystal lies 11 meV per atom above another structure of this formula, one from the Materials Project in space group Fd-3m."]}, "run_times": {"this_property": ["Our DFT code, r²SCAN single point (11 atoms, 80 k-points): 5 s on 4 vCPUs (AMD EPYC).", "Our DFT code, HSE06 single point with band energies (11 atoms, 48 k-points, bands at 2 k-points): 27 s on 16 vCPUs (AMD EPYC).", "Our DFT code, r²SCAN single point with band energies (11 atoms, 144 k-points, bands at 4 k-points): 7 s on 4 vCPUs (AMD EPYC).", "Our DFT code, r²SCAN DFPT Γ-point phonons, permittivity and Born charges with their ground state (11 atoms, 80 k-points, further k-points of its own for the field's response): 20 s on 16 vCPUs (AMD EPYC).", "pydefect, finite-size charge corrections, 20 runs: 2 to 3 s each on 4 vCPUs (AMD EPYC), summing to 47 s.", "Its runs, timed or not, include those on the perfect crystal, and the semilocal search for the defect's structures."]}}